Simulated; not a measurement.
{"formula": "MnSn4Te5", "space_group": "I4", "property": "surface energy and band edges", "of": {"face": "(1 0 0)", "terminations": ["SnTe, with MnTe at 0.95 Å beneath it as cut", "Sn, with Te at 0.15 Å beneath it as cut"]}, "method": {"name": "r²SCAN+rVV10 on a slab, with HSE06 for the band edges that are marked so", "program": "dft", "known_error": "Magnets with a gap are untested, and on ten faces of other crystals ionisation energies were on average 0.8 eV too low in r²SCAN and 0.4 eV off in HSE06, and up to 1.7 and 1.1 too low."}, "notes": ["The slab was started in the crystal's magnetic order, and no other was tried at the face.", "The moments are sizes, for each element's outermost atoms, however deep those lie. Each is within a sphere whose radius is about 0.4 of its atom's shortest bond, so a change in that bond at the face changes the value by that alone.", "The cut breaks 11.3 Sn–Te (3.10 to 3.27 Å) and 1.6 Mn–Te (2.95 Å) bonds per nm², for the two new faces together.", "The slab's two sides differ, so its energy and stress are their means, and any pair of numbers is in the order of the terminations.", "The slab's atoms weren't shaken in DFT, so any distortion that orders the orbitals at the face may have been missed. In our tests with a U on six faces whose ions have a choice of orbitals, shaking lowered two surface energies, by 12 and 23%.", "The slab is bare and stoichiometric. A learned potential (PET-OMat) chose its cut and starting positions, from which r²SCAN+rVV10 relaxed it, with its middle held. A reconstruction may have been missed.", "The values leave out spin–orbit coupling.", "The remaining notes are on the crystal's structure and ground state.", "r²SCAN+rVV10 can choose the wrong magnetic order, or give one to a crystal that really has none."], "caution": "The crystal's structure or ground state is in some doubt; see the notes after the results.", "values": {"mean_surface_energy_J_per_m2": 0.39, "ionisation_energy_eV": [4.28, 4.28], "electron_affinity_eV": [4.04, 4.04], "ionisation_energy_hse06_eV": [4.32, 4.32], "electron_affinity_hse06_eV": [3.9, 3.91], "mean_tensile_surface_stress_averaged_over_directions_N_per_m": -0.2, "outer_atoms_move_out_from_slab_middle_A": [{"Sn": -0.26, "Te": -0.03}, {"Sn": -0.21}], "moment_within_spheres_of_topmost_atoms_μB": [{"Mn": 4.39}, {"Mn": 4.42}], "their_moment_within_spheres_in_the_crystal_μB": [{"Mn": 4.47}, {"Mn": 4.47}]}, "structure": {"cell": {"a": 9.836, "c": 6.28}, "sites": [["Mn", "2a", 0, 0, 0], ["Sn", "8c", 0.0987, 0.299, 0.5208], ["Te", "2a", 0, 0, 0.5327], ["Te", "8c", 0.0948, 0.2834, 0.0279]], "relaxed_in": "r²SCAN+rVV10", "starting_structure": "a calculated one from the Alexandria database", "slab": {"atoms": 100, "thickness_A": 24.6, "surface_cell": {"a": 11.67, "b": 11.67, "gamma": 114.9}}}, "ground_state": {"method": "r²SCAN+rVV10", "program": "dft", "energy_above_hull_meV_per_atom": 30, "magnetic_order": "antiferromagnetic"}, "notes_on_the_results": {"notes": ["Another cut of this face gives 0.39 J/m², as the mean of its two sides.", "Another cut of this face gives 0.43 J/m².", "The remaining notes are on the crystal's structure and ground state.", "The ground state's band edges weren't searched for again with spin–orbit coupling, so its gap with that may be too wide.", "Calculated moments can open a gap as narrow as this crystal's in one that is really a metal, as r²SCAN's do in TaSe₂, though a real gap may also be wider."]}, "run_times": {"this_property": ["The learned potential PET-OMat, first guess at the structure, which DFT may not use (20 atoms): 7 s on 4 vCPUs (AMD EPYC).", "The learned potential PET-OMat, screening and relaxations of candidate slabs, 5 runs: from 38 s (at most 96 atoms, 1 face) to 4.5 min (at most 96 atoms, 12 faces) on 16 vCPUs, summing to 10 min.", "r²SCAN+rVV10 single point, 32 runs (spin-polarised): from 36 s (20 atoms, 4×4×4 k-mesh) to 14 min (100 atoms, 9 k-points, cell with vacuum) on 16 vCPUs (Intel Xeon), summing to 2.4 h.", "r²SCAN+rVV10 single point, 2 runs (120 atoms, spin-polarised, cell with vacuum): 18 min (6 k-points) and 88 min (20 k-points) on 32 vCPUs (Intel Xeon).", "r²SCAN+rVV10 relaxation in a fixed cell, 12 runs (spin-polarised, cell with vacuum): from 87 s (40 atoms, 6 k-points, 5 steps) to 10 min (100 atoms, 4 k-points, 5 steps) on 16 vCPUs (Intel Xeon), summing to 51 min.", "r²SCAN+rVV10 single point with band energies, 8 runs (spin-polarised): from 14 s (20 atoms, 18 k-points, bands at 1 k-point) to 33 min (120 atoms, 6 k-points, bands at 14 k-points, cell with vacuum) on 16 vCPUs (Intel Xeon), summing to 2.0 h.", "HSE06 single point with band energies (20 atoms, 18 k-points, bands at 12 k-points, spin-polarised): 2.1 min on 32 vCPUs (Intel Xeon).", "PBEsol+U single point (20 atoms, 6 k-points, spin-polarised): 20 s on 4 vCPUs (AMD EPYC).", "HSE06 single point (20 atoms, 18 k-points, spin-polarised): 8.7 min on 32 vCPUs (AMD EPYC).", "HSE06 single point with band energies, 2 runs (20 atoms, 18 k-points, spin-polarised): 5.0 min (bands at 14 k-points) and 5.0 min (bands at 15 k-points) on 32 vCPUs (AMD EPYC).", "HSE06 single point, 5 runs (spin-polarised, cell with vacuum): from 14 min to 25 min (both of those: 60 atoms, 4 k-points) on 16 vCPUs (Intel Xeon), summing to 95 min.", "Together these used 180 vCPU-hours.", "These runs were for 9 cuts of its faces together."]}}